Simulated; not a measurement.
{"formula": "NaAgCdCl4", "space_group": "Imma", "property": "effective masses", "method": {"name": "r²SCAN+rVV10 without spin–orbit coupling or phonons, as the bare bands' conductivity masses, averaged over each edge's carriers at 300 K", "program": "The DFT code and BoltzTraP2 26.3.1", "known_error": "We have no test on bands as narrow as its holes', whose masses depend strongly on the functional, and whose real carriers often hop as small polarons, while in our tests the electrons' masses of 12 semiconductors were 8% off HSE06's."}, "notes": ["A carrier's mass is the harmonic mean over directions.", "The distance to the next band is the least at one k-point, among the states within 0.1 eV of the edge.", "Coordinates of k are in the reciprocal axes of the conventional cell.", "The remaining notes are on the crystal's structure and ground state.", "r²SCAN+rVV10 puts Cu's and Ag's filled d levels too high, so such a compound's gap is typically 1 to 2 eV too narrow, and can close."], "structure": {"cell": {"a": 7.769, "b": 7.943, "c": 11.141}, "sites": [["Na", "4c", 0.25, 0.25, 0.25], ["Ag", "4e", 0, 0.25, 0.6404], ["Cd", "4a", 0, 0, 0], ["Cl", "8h", 0, 0.0137, 0.2306], ["Cl", "8i", 0.2324, 0.25, 1.0004]], "relaxed_in": "r²SCAN+rVV10", "starting_structure": "a calculated one from the Alexandria database"}, "values": {"electron_mass_mₑ": 0.36, "electron_masses_by_direction_mₑ": {"along a": 0.35, "along c": 0.36, "along b": 0.39}, "electron_density_of_states_mass_mₑ": 0.36, "effective_density_of_conduction_states_at_300_K_per_cm3": 5.3e+18, "conduction_bottom_at": "Γ", "distance_to_the_next_conduction_band_eV": 1.21, "hole_mass_mₑ": 4.1, "hole_masses_by_direction_mₑ": {"along b": 2.8, "along c": 4.7, "along a": 6.0}, "hole_density_of_states_mass_mₑ": 11, "effective_density_of_valence_states_at_300_K_per_cm3": 8.7e+20, "valence_top_at": "near k = (0.23, 0, 0)", "distance_to_the_next_valence_band_eV": 0.0}, "ground_state": {"method": "r²SCAN+rVV10", "program": "dft", "energy_above_hull_meV_per_atom": 23, "magnetic_order": "none"}, "notes_on_the_results": {"notes": ["The valence band comes within 0.02 eV of its top at Γ too."]}, "run_times": {"this_property": ["r²SCAN+rVV10 single point with band energies, 6 runs (14 atoms, 3×3×3 k-mesh): from 5 s (bands at 33 k-points) to 30 s (bands at 320 k-points) on 16 vCPUs, summing to 78 s.", "r²SCAN+rVV10 single point with band energies (14 atoms, 3×3×3 k-mesh, bands at 1 k-point): 6 s on 4 vCPUs (AMD EPYC).", "BoltzTraP2, band interpolation and Boltzmann transport (14 atoms, 7 bands, 605 irreducible k-points): 11 s on 4 vCPUs (Intel Xeon).", "Together these used 22 vCPU-minutes."]}}